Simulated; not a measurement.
{"formula": "La2Ge3", "space_group": "Immm", "property": "electric field gradients and quadrupole couplings", "method": {"name": "r²SCAN", "program": "dft", "known_error": "In our tests on 74 crystals, 83 quadrupole couplings of various elements lay typically 10% from the measured ones, and within 25% four times in five, though small ones can be far off."}, "notes": ["The gradients are for atoms at rest. Vzz is the tensor's principal value of largest size. A coupling is the size of eQVzz/h, for the isotope's tabulated quadrupole moment Q (Stone, IAEA, INDC(NDS)-0833, 2021). A site's number counts its element's sites in the structure's order."], "caution": "Some of these results are doubtful; see the notes after them.", "values": {"sites": {"La": {"Vzz_1e21_V_per_m2": 5.95, "asymmetry": 0.35, "Vzz_axis": "along b", "isotope": "139La", "quadrupole_coupling_size_MHz": 29.6, "highest_NQR_line_MHz": 6.27}, "Ge1": {"Vzz_1e21_V_per_m2": -20.8, "asymmetry": 0.43, "isotope": "73Ge", "quadrupole_coupling_size_MHz": 98.4, "highest_NQR_line_MHz": 16.2}, "Ge2": {"Vzz_1e21_V_per_m2": -13.7, "asymmetry": 0.56, "isotope": "73Ge", "quadrupole_coupling_size_MHz": 65.0, "highest_NQR_line_MHz": 10.6}}}, "structure": {"cell": {"a": 4.328, "b": 6.459, "c": 9.001}, "sites": [["La", "4i", 0, 0, 0.2753], ["Ge", "2b", 0, 0.5, 0.5], ["Ge", "4g", 0, 0.3014, 0]], "relaxed_in": "r²SCAN", "starting_structure": "a calculated one from the Alexandria database"}, "ground_state": {"method": "r²SCAN", "program": "dft", "energy_above_hull_meV_per_atom": 65, "magnetic_order": "none"}, "notes_on_the_results": {"notes": ["At Ge1 and Ge2, a coarser mesh of k-points may change the gradient by up to a quarter, or by 0.04 × 10²¹ V/m² where it is small.", "The remaining notes are on the crystal's structure and ground state.", "Another structure of this formula, one built by analogy with a form of La₂Sn₃, in space group P-1, lies 51 meV per atom below the crystal."]}, "run_times": {"this_property": ["r²SCAN single point with electric field gradients (5 atoms, 3,200 k-points): 18 s on 16 vCPUs (Intel Xeon).", "r²SCAN single point with electric field gradients (5 atoms, 1,536 k-points): 31 s on 4 vCPUs (Intel Xeon).", "Together these used 6.9 vCPU-minutes."]}}